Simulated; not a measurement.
{"formula": "U2N3H", "space_group": "C2/m", "property": "relaxed structure and formation energy", "method": {"name": "r²SCAN", "program": "dft", "known_error": "On compounds of Pa to Cm in our tests, with or without rVV10, it missed over 50 measured formation enthalpies by 0.07 to 0.08 eV per atom and 147 volumes by 2.2% on average. Its competing phases and elements may have used any of our builds. Put on one zero, their energies agreed within 0.13 meV per atom in nine of ten, but about one magnetic run in fifty ended in another state."}, "notes": ["A learned potential took the relaxation's first steps, and DFT finished it. No distortion of lower symmetry was looked for, except any that an order of spins or orbitals brings, so the crystal may be unstable against one.", "The values with spin–orbit coupling rest on a further run, with no atom moved and the spins started along c. All the others leave it out. With Pa to Cm we haven't tested the coupling's effect on the formation energy against measurement, and it can differ much between functionals and between programs.", "The hull is built from a list of measured and predicted phases of these elements, in the same method. Most of those were relaxed by a learned potential and then loosely by DFT, which in a few left the potential's cell as it was.", "In our tests the cohesive energies of Th to Cm missed by up to 1 eV per atom.", "The states at the Fermi level are averaged over about 0.1 eV.", "A label such as U1 counts that element's sites, in the structure's order.", "The formation energy is relative to α-U, N₂ molecules and H₂ molecules.", "Our list of phases has no other structure of this formula, so none was compared.", "A partly filled 5f shell has several states in r²SCAN, and a calculation can end in one that is up to 0.1 eV per atom above the lowest, with another gap and another ranking of the magnetic orders. In our tests, r²SCAN's volumes for metals with moments on uranium ran from 4% too small to 7% too large. In our tests against measurement, r²SCAN bound U₂N₃ too strongly, by 0.12 to 0.15 eV per atom, though it had UN's formation energy right.", "The moments on uranium are the spins alone, without the orbital moment, which opposes the spin and is usually as large or larger. The real moments on uranium, and their order, may be quite different, and in many such metals they vanish.", "Uranium has no stable isotope, so this crystal is radioactive.", "DFT can miss strong correlation in the 5f bands of uranium, so the real states at the Fermi level may be quite different.", "r²SCAN can give a metal moments that are too large, or that the real one lacks, and can choose the wrong order."], "values": {"formation_energy_eV_per_atom": -1.418, "energy_above_hull_meV_per_atom": 0, "cohesive_energy_eV_per_atom": 6.02, "band_gap_eV": 0.0, "states_at_fermi_level_per_eV_per_atom": 0.52, "unenhanced_sommerfeld_coefficient_mJ_per_K2_per_mol_of_atoms": 1.24, "density_g_per_cm3": 11.48, "volume_Å3_per_atom": 12.52, "magnetic_order": "ferromagnetic", "kind_of_order_is_decided_in_this_method": true, "net_moment_μB_per_formula_unit": 2.0, "formation_energy_with_spin_orbit_eV_per_atom": -1.481, "band_gap_with_spin_orbit_eV": 0.0, "states_at_fermi_level_with_spin_orbit_per_eV_per_atom": 0.55, "dimensions_of_bonding": 3, "is_polar": false, "nearest_neighbours_Å": {"U–N": 2.2, "U–H": 2.32}, "neighbours": {"U1": "6 N at 2.20 to 2.33 Å, 2 H at 2.39 Å and 12 U at 3.65 to 3.88 Å [UN₆H₂ cube]", "U2": "6 N at 2.29 to 2.35 Å, 2 H at 2.32 and 2.34 Å and 12 U at 3.65 to 3.88 Å [UN₆H₂ cube]", "N1": "4 U (1 at 2.28, 1 at 2.29 and 2 at 2.31 Å)", "N2": "4 U (1 at 2.24, 1 at 2.29 and 2 at 2.35 Å)", "N3": "4 U (2 at 2.20, 1 at 2.32 and 1 at 2.33 Å)", "H": "4 U (1 at 2.32, 1 at 2.34 and 2 at 2.39 Å)"}, "lowest_mixture_of_other_formulas": [{"formula": "U16N25", "space_group": "R3", "share_of_atoms": 0.759, "formation_energy_eV_per_atom": -1.674, "structure_is_from": "the Materials Project"}, {"formula": "H2", "share_of_atoms": 0.13}, {"formula": "UNH", "space_group": "R-3m", "share_of_atoms": 0.111, "formation_energy_eV_per_atom": -1.159, "structure_is_from": "our own calculations"}], "energy_above_that_mixture_meV_per_atom": -18}, "structure": {"cell": {"a": 12.353, "b": 3.78, "c": 6.51, "beta": 98.85}, "sites": [["U", "4i", 0.1274, 0, 0.3892], ["U", "4i", 0.3692, 0, 0.1294], ["N", "4i", 0.0595, 0, 0.6955], ["N", "4i", 0.1818, 0, 0.0766], ["N", "4i", 0.3179, 0, 0.4568], ["H", "4i", 0.4405, 0, 0.8163]], "relaxed_in": "r²SCAN", "before_relaxation": {"source": "a guess, made by putting other elements into another crystal's structure, and relaxing or resizing it with learned potentials", "space_group": "C2/m", "cell": {"a": 12.447, "b": 3.765, "c": 6.563, "beta": 99.25}, "sites": [["U", "4i", 0.1273, 0, 0.3895], ["U", "4i", 0.3674, 0, 0.1318], ["N", "4i", 0.0585, 0, 0.6969], ["N", "4i", 0.1845, 0, 0.0761], ["N", "4i", 0.3177, 0, 0.4514], ["H", "4i", 0.4415, 0, 0.8224]]}}, "notes_on_the_results": {"notes": ["Through its 6 N and 2 H, each U shares edges with 12 U.", "The relaxed crystal is itself among the listed phases, one built by analogy with a form of Pa₂N₃H."]}, "run_times": {"relaxation_and_ground_state": ["The learned potential PET-OMat, first guess at the structure, which DFT may not use (12 atoms): 11 s on 4 vCPUs (AMD EPYC).", "r²SCAN single point, 2 runs (12 atoms): 14 s (216 k-points, light settings) and 17 s (72 k-points, spin-polarised) on 4 vCPUs (Intel Xeon).", "r²SCAN single point, 36 runs (spin-polarised): from 6 s (12 atoms, 240 k-points, light settings) to 3.2 min (48 atoms, 160 k-points) on 16 vCPUs, summing to 27 min.", "r²SCAN relaxation, 7 runs (spin-polarised): from 5.4 min (12 atoms, 270 k-points, 12 steps) to 25 min (48 atoms, 72 k-points, 10 steps) on 16 vCPUs (Intel Xeon), summing to 82 min.", "r²SCAN relaxation (24 atoms, 150 k-points, spin-polarised, 10 steps): 23 min on 32 vCPUs (Intel Xeon).", "r²SCAN single point, 2 runs (spin-polarised, light settings): 52 s (12 atoms, 216 k-points) and 68 s (24 atoms, 120 k-points) on 16 vCPUs (Intel Xeon).", "r²SCAN relaxation, with its SCF unconverged (24 atoms, 150 k-points, spin-polarised): 3.3 min on 16 vCPUs (Intel Xeon).", "r²SCAN single point with band energies, 3 runs (12 atoms, 640 k-points, spin-polarised): from 32 s (bands at 28 k-points) to 47 s (bands at 417 k-points) on 16 vCPUs (Intel Xeon), summing to 2.0 min.", "r²SCAN single point with density of states (12 atoms, 128 k-points, 1,024-point k-mesh for the density of states, spin-polarised): 58 s on 16 vCPUs (Intel Xeon).", "r²SCAN+SOC single point with density of states (12 atoms, 128 k-points, 1,024-point k-mesh for the density of states): 66 s on 16 vCPUs (Intel Xeon).", "Together these used 44 vCPU-hours."]}}